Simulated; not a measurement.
{"formula": "ZnMnGa4Se8", "space_group": "P-4", "property": "Bader charges", "method": {"name": "r²SCAN+rVV10, with Bader's analysis of the density", "program": "our DFT code", "known_error": "In our tests on over 100 crystals, our DFT code's and VASP's mean charges of an element differed by 0.01 e in the median, and by about 0.3 e at most, in perchlorates, where our DFT code's match a calculation with all the electrons."}, "notes": ["Sites are numbered by element in the order of the structure's list, and are given only where an element's atoms differ by 0.05 e or more.", "A Bader charge is not an oxidation state: in a salt it's usually smaller, and in an alloy it also counts how the atoms share the space.", "Our own script averages the atoms' charges, and gives any maximum of the density on a bond between two like atoms of a non-metal or metalloid to those atoms.", "The remaining notes are on the crystal's structure and ground state.", "Without a U, the gap in r²SCAN+rVV10 of a compound with moments on an open d shell can be several times too narrow.", "r²SCAN+rVV10 can choose the wrong magnetic order, or give one to a crystal that really has none."], "values": {"mean_charges_e": {"Zn": 0.81, "Mn": 1.12, "Ga": 1.07, "Se": -0.78}, "charges_of_unlike_sites_e": {"Se1": -0.82, "Se2": -0.74}, "mean_basin_volumes_Å3": {"Zn": 14.8, "Mn": 15.1, "Ga": 14.5, "Se": 31.3}}, "structure": {"cell": {"a": 5.584, "c": 10.842}, "sites": [["Zn", "1a", 0, 0, 0], ["Mn", "1d", 0.5, 0.5, 0.5], ["Ga", "1b", 0, 0, 0.5], ["Ga", "1c", 0.5, 0.5, 0], ["Ga", "2g", 0, 0.5, 0.2478], ["Se", "4h", 0.2309, 0.2527, 0.6359], ["Se", "4h", 0.2423, 0.7345, 0.8678]], "relaxed_in": "r²SCAN+rVV10", "starting_structure": "a calculated one from the Materials Project"}, "ground_state": {"method": "r²SCAN+rVV10", "program": "our DFT code", "energy_above_hull_meV_per_atom": 1, "magnetic_order": "antiferromagnetic"}, "run_times": {"this_property": ["Our DFT code, r²SCAN+rVV10 single point with Bader charges (28 atoms, 64 k-points, spin-polarised): 3.4 min on 16 vCPUs (AMD EPYC)."]}}